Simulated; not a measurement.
{"formula": "MnCo10B3", "space_group": "Fm-3m", "property": "electric field gradients and quadrupole couplings", "method": {"name": "r²SCAN", "program": "dft", "known_error": "In our tests on 74 crystals, none a known magnet or with a U, 83 quadrupole couplings lay typically 10% from the measured ones, but small ones can be far off, and in four salts with nearly degenerate d orbitals Fe's Mössbauer splittings were mostly 1.6 to 3 times too large."}, "notes": ["The gradients are for atoms at rest. Vzz is the tensor's principal value of largest size. A coupling is the size of eQVzz/h, for the isotope's tabulated quadrupole moment Q (Stone, IAEA, INDC(NDS)-0833, 2021). A site's number counts its element's sites in the structure's order.", "The gradients are those of the magnetic state, whose order, uneven filling of the orbitals or slight distortion can give a site a gradient or an asymmetry that the structure's symmetry forbids. Where it makes a site's atoms differ, the largest is given. An NQR line leaves out the hyperfine field of that order, which would split it.", "The remaining notes are on the crystal's structure and ground state.", "r²SCAN puts the magnetic metals Cr, Fe and Co too low in energy beside many of their compounds, so one that has been made can seem unstable, most of all where that element is among its competing phases.", "r²SCAN can give a metal moments that are too large, or that the real one lacks, and can choose the wrong order."], "caution": "Some of these results are doubtful; see the notes after them.", "values": {"sites": {"Mn": {"Vzz_1e21_V_per_m2": 0.0}, "Co1": {"Vzz_1e21_V_per_m2": -1.76, "asymmetry": 0.0, "isotope": "59Co", "quadrupole_coupling_size_MHz": 17.9, "highest_NQR_line_MHz": 3.84}, "Co2": {"Vzz_1e21_V_per_m2": -4.7, "asymmetry": 0.46, "isotope": "59Co", "quadrupole_coupling_size_MHz": 47.7, "highest_NQR_line_MHz": 10.0}, "B": {"Vzz_1e21_V_per_m2": 0.13, "asymmetry": 0.0, "Vzz_axis": "along ⟨100⟩", "isotope": "11B", "quadrupole_coupling_size_MHz": 0.124, "highest_NQR_line_MHz": 0.062}}}, "structure": {"cell": {"a": 10.372}, "sites": [["Mn", "8c", 0.25, 0.25, 0.25], ["Co", "32f", 0.3817, 0.3817, 0.3817], ["Co", "48h", 0, 0.1682, 0.1682], ["B", "24e", 0.28, 0, 0]], "relaxed_in": "r²SCAN", "starting_structure": "a calculated one from the Alexandria database"}, "ground_state": {"method": "r²SCAN", "program": "dft", "energy_above_hull_meV_per_atom": 78, "magnetic_order": "ferromagnetic"}, "notes_on_the_results": {"notes": ["Among the atoms of B, Vzz lies along 3 different directions.", "By Löwdin's projections, B's p orbital along the axis of Vzz holds 0.99 electrons, and the two across it 1.00 each on average. These counts move charge from anions to cations, so they compare only between sites with like neighbours, and to about 0.03 electron. In our tests an imbalance of under 0.2 electron followed the gradient poorly.", "At Co1 and Co2, a coarser mesh of k-points may change the gradient by up to a quarter, or by 0.04 × 10²¹ V/m² where it is small."]}, "run_times": {"this_property": ["r²SCAN single point with electric field gradients, 2 runs (28 atoms, spin-polarised): 37 s (7×7×7 k-mesh) and 49 s (6×6×6 k-mesh) on 16 vCPUs (AMD EPYC).", "r²SCAN single point (28 atoms, 7×7×7 k-mesh, spin-polarised): 52 s on 16 vCPUs (AMD EPYC).", "Together these used 37 vCPU-minutes."]}}